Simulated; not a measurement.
{"formula": "Y8C3NSe3", "space_group": "R-3m", "property": "optical response and colour of a metal", "method": {"name": "r²SCAN", "program": "dft", "known_error": "In our tests on 21 metals, its reflectance near 633 nm missed the measured one by 4 percentage points in the median, but by 19 to 28 in copper, TiN and AuAl₂, and in an earlier test by 38 in VN."}, "notes": ["The spectrum is that of independent particles, without local fields or spin–orbit coupling. The free electrons' damping isn't calculated, but taken as 0.1 eV. The transitions between bands are smeared by 0.1 eV, and their lifetimes, which would smooth peaks and dips, are left out.", "A reflectance is a flat surface's at normal incidence, and the colour is that of its mirror reflection in daylight. They and ε are means over polarisations. The film is free-standing and has that mean ε, and the sunlight is AM1.5G. The sphere is far smaller than the wavelength, and a value for a range is a mean over photon energy. The dip is the lowest clear local minimum from 390 to 750 nm, and its place is only rough.", "The lowest plasmon is taken as the first energy at which ε₁ rises through zero with an ε₂ under 2, or under 5 if that zero is sharp. The strongest peak of energy loss can lie far higher. Over 8 eV ε₁ often grazes zero, so the plasmon can be many eV wide, and another zero could have counted. Its energy hasn't been tested against measurement."], "values": {"unscreened_plasma_energy_of_free_electrons_eV": 2.42, "least_unscreened_plasma_energy_over_polarisations_eV": 2.0, "polarisation_of_plasmon_and_onset": "across c", "lowest_plasmon_eV": 13.34, "interband_onset_eV": null, "reflectance_percent": {"450 nm": 27, "550 nm": 31, "633 nm": 31, "650 nm": 31}, "permittivity_at_633_nm": {"ε1": 7.4, "ε2": 6.9}, "dip_in_reflectance": {"wavelength_nm": 420, "reflectance_percent": 23}, "interband_ε2": {"0.5 eV": 19, "0.75 eV": 7.0, "1 eV": 3.5, "1.25 eV": 2.2, "1.5 eV": 3.9, "2 eV": 6.9, "3 eV": 4.6, "5 eV": 7.3}, "colour_CIELAB": {"L*": 62, "a*": -3, "b*": 6, "C*": 7}, "sunlight_absorbed_by_an_opaque_piece_percent": 69, "daylight_through_a_10_nm_film_percent": 48, "width_of_hyperbolic_range_eV": 0.0, "absorption_of_a_small_sphere_in_water_um2_per_um3": {"400 to 700 nm": 14, "700 to 1350 nm": 7.1}, "mean_interband_ε2_from_800_to_2500_nm": 6.0}, "structure": {"cell": {"a": 7.431, "c": 19.479}, "sites": [["Y", "6c", 0, 0, 0.2347], ["Y", "18h", 0.165, 0.835, 0.0986], ["C", "9d", 0.5, 0, 0.5], ["N", "3b", 0, 0, 0.5], ["Se", "9e", 0.5, 0, 0]], "relaxed_in": "r²SCAN", "starting_structure": "a calculated one from the Alexandria database"}, "ground_state": {"method": "r²SCAN", "program": "dft", "energy_above_hull_meV_per_atom": 31, "magnetic_order": "none"}, "notes_on_the_results": {"notes": ["The free electrons' plasma energy is 2.42 eV (2.6 across c and 2.0 along c). The plasmon is given for light polarised across c, where the crystal conducts best. That polarisation's ε₁ first rises through zero at 1.01 eV, but with an ε₂ of 4.3 that is too damped to count as a plasmon. With such a loss a zero counts only if its width is under a fifth of its energy, and this one's width is 0.37 eV. The lowest zero that is sharp, or has little loss, is the plasmon at 13.34 eV.", "Up to 8 eV, the mean ε₂ of the transitions between bands has local peaks of 7.9 at 2.3 eV, 6.6 at 3.6 eV and 8.3 at 5.2 eV. For light polarised across c, the ε₂ of the transitions between bands is already over 1 at 0.3 eV, the lowest energy that is looked at, so no onset is given. A clear window, in which it stays under 1 just above the plasmon, is looked for only where the plasmon lies under 5 eV.", "At 633 nm, depending on the polarisation, it reflects 30% across c and 33% along c, a contrast of 3 points.", "Between 0.5 and 5 eV, a small sphere of it in water absorbs with its most prominent peak at 0.92 eV, where its cross-section for each volume is 17 μm² per μm³ and ε is −3.1 + 4.2i for the polarisation that absorbs most. By 5 eV that cross-section has risen further, to 30. The sphere's plasmon needs ε₁ near −3.5 and a small ε₂.", "From 0.79 eV to 1.00 eV, ε₁ is negative for one polarisation and positive for another, and that is the widest of several such stretches. But to count as hyperbolic it has to be larger in size than ε₂ in both, and no such range is 0.05 eV wide. Within that stretch it comes nearest at 0.90 eV, where ε is −4.0 + 4.6i across c and 3.1 + 3.3i along c."]}, "run_times": {"this_property": ["r²SCAN single point with independent-particle optics (15 atoms, 6×6×6 k-mesh, 208 bands, k·p interpolation between the k-points): 2.2 min on 4 vCPUs (AMD EPYC)."]}}